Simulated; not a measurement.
{"formula": "Cu2SO4", "space_group": "Fddd", "property": "Seebeck coefficient against doping and temperature", "of": {"carriers": "holes"}, "method": {"name": "Boltzmann equation at a constant relaxation time, on r²SCAN's bands with spin–orbit coupling and without rVV10", "program": "The DFT code and BoltzTraP2 26.3.1"}, "notes": ["BoltzTraP2 interpolated the bands from 198 k-points that symmetry leaves distinct, and misses further points near the edges by about 1 meV.", "Each mass is that of one parabolic band with as many holes and the same conductivity or Seebeck coefficient.", "The values without an axis are for grains of all orientations side by side.", "While one sign of carrier conducts, the coefficient depends on how the relaxation time changes with energy, and not on its length. The second set of values has scattering in proportion to the density of states, which in doped crystals missed measurements by more, nearly always falling short, and sometimes had the wrong sign.", "Doping only moves the Fermi level in the static crystal's bands, which is crude at 10²¹ per cm³. Phonon drag and polarons are left out, and whether the crystal can be so doped or so heated isn't calculated.", "The remaining notes are on the crystal's structure and ground state.", "r²SCAN binds monovalent Cu in oxides too weakly against divalent Cu and the metal, by about 0.1 eV for each Cu atom in our test against measurement. So it makes Cu₂O unstable against CuO and Cu, though the real one is stable.", "r²SCAN+rVV10 puts Cu's and Ag's filled d levels too high, so such a compound's gap is typically 0.8 to 1.5 eV too narrow, and can close."], "caution": "Some of these results are doubtful; see the notes after them.", "structure": {"origin_choice": 2, "cell": {"a": 4.298, "b": 10.918, "c": 14.479}, "sites": [["Cu", "16g", 0.125, 0.125, 0.4303], ["S", "8a", 0.125, 0.125, 0.125], ["O", "32h", 0.0709, 0.2971, 0.4355]], "relaxed_in": "r²SCAN+rVV10", "starting_structure": "a calculated one from the Materials Project"}, "values": {"net_doping_per_cm3": [1e+18, 1e+19, 1e+20, 1e+21], "seebeck_coefficient_microvolt_per_K": {"300 K": [746, 547, 350, 157], "600 K": [805, 607, 408, 211], "900 K": [828, 634, 436, 236]}, "seebeck_coefficient_with_scattering_by_density_of_states_microvolt_per_K": {"300 K": [704, 506, 312, 140], "600 K": [790, 591, 394, 200], "900 K": [752, 624, 427, 229]}, "seebeck_coefficient_by_axis_microvolt_per_K": {"a": {"300 K": [750, 552, 354, 163], "600 K": [815, 616, 418, 221], "900 K": [842, 645, 447, 248]}, "b": {"300 K": [728, 529, 332, 140], "600 K": [786, 588, 390, 192], "900 K": [803, 616, 417, 218]}, "c": {"300 K": [757, 559, 361, 165], "600 K": [804, 606, 407, 207], "900 K": [820, 626, 427, 226]}}, "conductivity_over_relaxation_time_1e18_per_ohm_m_s": {"300 K": [0.0081, 0.081, 0.8, 7.5], "600 K": [0.0068, 0.068, 0.68, 6.5], "900 K": [0.0059, 0.059, 0.59, 5.7]}, "conductivity_over_relaxation_time_by_axis_1e18_per_ohm_m_s": {"a": {"300 K": [0.012, 0.12, 1.2, 11], "600 K": [0.011, 0.1, 1.0, 10], "900 K": [0.0096, 0.095, 0.95, 9.3]}, "b": {"300 K": [0.0068, 0.068, 0.67, 5.9], "600 K": [0.005, 0.05, 0.49, 4.5], "900 K": [0.004, 0.039, 0.39, 3.7]}, "c": {"300 K": [0.0057, 0.057, 0.57, 5.6], "600 K": [0.005, 0.05, 0.5, 4.8], "900 K": [0.0042, 0.042, 0.42, 4.0]}}, "undoped_seebeck_coefficient_microvolt_per_K": {"900 K": -613}, "undoped_seebeck_coefficient_with_scattering_by_density_of_states_microvolt_per_K": {"900 K": -884}, "undoped_seebeck_coefficient_by_axis_microvolt_per_K": {"a": {"900 K": -281}, "b": {"900 K": -804}, "c": {"900 K": -600}}, "undoped_conductivity_over_relaxation_time_1e18_per_ohm_m_s": {"900 K": 0.00075}, "undoped_conductivity_over_relaxation_time_by_axis_1e18_per_ohm_m_s": {"a": {"900 K": 0.00062}, "b": {"900 K": 0.0011}, "c": {"900 K": 0.00052}}, "undoped_carriers_of_each_sign_per_cm3": {"900 K": 2.1e+16}, "fermi_level_below_the_valence_band_top_eV": {"300 K": [-0.16, -0.1, -0.04, 0.03], "600 K": [-0.38, -0.26, -0.14, -0.01], "900 K": [-0.61, -0.43, -0.25, -0.06]}, "conductivity_mass_in_electron_masses": {"300 K": [3.5, 3.5, 3.5, 3.7], "600 K": [4.1, 4.1, 4.2, 4.3], "900 K": [4.8, 4.8, 4.8, 5.0]}, "seebeck_mass_in_electron_masses": {"300 K": [7.0, 7.0, 7.0, 6.5], "600 K": [5.6, 5.6, 5.6, 5.3], "900 K": [4.6, 4.6, 4.6, 4.4]}, "highest_power_factor_over_relaxation_time_1e10_W_per_m_K2_s": {"300 K": 19, "600 K": 29, "900 K": 32}, "doping_at_that_power_factor_per_cm3": {"300 K": 8e+20, "600 K": 1e+21, "900 K": 1e+21}, "seebeck_coefficient_at_that_power_factor_microvolt_per_K": {"300 K": 173, "600 K": 211, "900 K": 236}, "gap_of_these_bands_eV": 1.58}, "ground_state": {"method": "r²SCAN+rVV10", "program": "dft", "energy_above_hull_meV_per_atom": 86, "magnetic_order": "none"}, "notes_on_the_results": {"notes": ["The bands have a gap of 1.58 eV, against a gap of 1.59 eV without spin–orbit coupling.", "Within 0.3 eV of their top, the valence bands have maxima at a point near k = (0.19, 1, 1) (2 valleys) and at the zone-boundary point k = (0, 1, 0) (one valley, 0.02 eV lower). Here k is in the reciprocal axes of the conventional cell. Valleys with a barrier of under 15 meV between them count as one.", "At 900 K and light doping, the undoped crystal's own electrons and holes shrink the second set's values, which then hang on the gap.", "The undoped values hang on the gap, and the coefficient above all on the assumption that electrons and holes have the same relaxation time. At 900 K they hold only for a perfect crystal, since a real one's defects can outnumber so few carriers. At 900 K the coefficient can be tens of μV/K off, since the sums count no state over 18 kT from the Fermi level. At 300 and 600 K the gap is too wide for the sums to give them.", "The highest power factor is sought among the dopings of 10¹⁷ to 10²¹ per cm³ that give the coefficient the carriers' own sign, and leave the Fermi level within 0.5 eV of the gap. At 600 and 900 K it is still rising at one of those limits."], "on_the_method": {"known_error": "In our only tests with gaps over 1 eV in r²SCAN, on three oxides and TiCoSb, whose gaps reach 2.2 eV, it fell short of all 14 measured coefficients, typically by a third."}}, "run_times": {"this_property": ["r²SCAN single point, 2 runs (14 atoms): 10 s (81 k-points) and 18 s (240 k-points) on 4 vCPUs (AMD EPYC).", "r²SCAN single point with band energies (14 atoms, 81 k-points, bands at 95 k-points): 8 s on 16 vCPUs (AMD EPYC).", "r²SCAN single point with band energies, 2 runs (14 atoms, 81 k-points): 9 s (bands at 7 k-points) and 12 s (bands at 21 k-points) on 4 vCPUs (AMD EPYC).", "r²SCAN+SOC single point with band energies, 3 runs (14 atoms, 81 k-points): from 14 s (bands at 31 k-points) to 36 s (bands at 148 k-points) on 16 vCPUs (AMD EPYC), summing to 86 s.", "BoltzTraP2, band interpolation and Boltzmann transport (14 atoms, 10 bands, 198 irreducible k-points): 5 s on 4 vCPUs (AMD EPYC).", "BoltzTraP2, band interpolation and search for valleys (14 atoms, 10 bands, 198 irreducible k-points): 2 s on 4 vCPUs (AMD EPYC).", "Together these used 29 vCPU-minutes."]}}